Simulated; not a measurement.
{"formula": "Ca2MnPt3Ge4", "space_group": "P-4m2", "property": "relaxed structure and formation energy", "method": {"name": "r²SCAN", "program": "our DFT code", "known_error": "On magnetic metals in our tests, it missed measured formation enthalpies by 0.08 eV per atom and volumes by 2% on average. Its competing phases and elements may have used any of our builds. Put on one zero, their energies agreed within 0.13 meV per atom in nine of ten, but about one magnetic run in fifty ended in another state."}, "notes": ["A learned potential took the relaxation's first steps, and DFT finished it. No distortion of lower symmetry was looked for, except any that an order of spins or orbitals brings, so the crystal may be unstable against one.", "The values with spin–orbit coupling rest on a further run, with no atom moved and the spins started along c. All the others leave it out. In our tests on six compounds, our DFT code and VASP differed by 0.01 eV per atom on average in the coupling's effect on the formation energy.", "The hull is built from a list of measured and predicted phases of these elements, in the same method. Most of those were relaxed by a learned potential and then loosely by DFT, which in a few left the potential's cell as it was.", "In our tests the cohesive energies of 22 transition metals missed by 0.4 eV per atom on average, and a compound carries its elements' errors in proportion.", "The states at the Fermi level are averaged over about 0.1 eV.", "A label such as Pt1 counts that element's sites, in the structure's order.", "The formation energy is relative to fcc Ca, antiferromagnetic δ-Mn (lower in r²SCAN than its usual form), fcc Pt and diamond Ge.", "Our list of phases has no other structure of this formula, so none was compared.", "r²SCAN can give a metal moments that are too large, or that the real one lacks, and can choose the wrong order."], "caution": "Some of these results are doubtful; see the notes after them.", "values": {"formation_energy_eV_per_atom": -0.761, "energy_above_hull_meV_per_atom": 20, "cohesive_energy_eV_per_atom": 4.76, "band_gap_eV": 0.0, "states_at_fermi_level_per_eV_per_atom": 0.42, "unenhanced_sommerfeld_coefficient_mJ_per_K2_per_mol_of_atoms": 0.98, "density_g_per_cm3": 8.93, "volume_Å3_per_atom": 18.8, "magnetic_order": "ferromagnetic", "kind_of_order_is_decided_in_this_method": false, "net_moment_μB_per_formula_unit": 3.4, "formation_energy_with_spin_orbit_eV_per_atom": -0.75, "band_gap_with_spin_orbit_eV": 0.0, "states_at_fermi_level_with_spin_orbit_per_eV_per_atom": 0.41, "dimensions_of_bonding": 3, "is_polar": false, "nearest_neighbours_Å": {"Pt–Ge": 2.49, "Mn–Ge": 2.55, "Ca–Ge": 3.23}, "neighbours": {"Ca": "8 Ge (4 at 3.23 and 4 at 3.36 Å), 6 Pt (4 at 3.26 and 2 at 3.37 Å) and 2 Mn at 3.37 Å", "Mn": "4 Ge at 2.55 Å, 4 Pt at 3.00 Å and 4 Ca at 3.37 Å", "Pt1": "4 Ge at 2.55 Å, 4 Mn at 3.00 Å and 4 Ca at 3.37 Å", "Pt2": "5 Ge (1 at 2.49 and 4 at 2.50 Å) and 4 Ca at 3.26 Å", "Ge1 and Ge2": "4 Pt at 2.50 Å, 4 Ge at 3.00 Å and 4 Ca at 3.36 Å [distorted cuboctahedron]", "Ge3": "3 Pt (1 at 2.49 and 2 at 2.55 Å), 2 Mn at 2.55 Å and 4 Ca at 3.23 Å"}, "lowest_mixture_of_other_formulas": [{"formula": "CaPtGe2", "space_group": "Immm", "share_of_atoms": 0.8, "formation_energy_eV_per_atom": -0.787, "structure_is_from": "the Materials Project"}, {"formula": "MnPt", "space_group": "P4/mmm", "share_of_atoms": 0.2, "formation_energy_eV_per_atom": -0.76, "structure_is_from": "the Materials Project"}], "energy_above_that_mixture_meV_per_atom": 20}, "structure": {"cell": {"a": 4.236, "c": 10.479}, "sites": [["Ca", "2g", 0, 0.5, 0.2508], ["Mn", "1a", 0, 0, 0], ["Pt", "1b", 0.5, 0.5, 0], ["Pt", "2g", 0, 0.5, 0.6273], ["Ge", "1c", 0.5, 0.5, 0.5], ["Ge", "1d", 0, 0, 0.5], ["Ge", "2g", 0, 0.5, 0.8646]], "relaxed_in": "r²SCAN", "before_relaxation": {"source": "a calculated one from the Alexandria database", "space_group": "P-4m2", "cell": {"a": 4.235, "c": 10.624}, "sites": [["Ca", "2g", 0, 0.5, 0.2484], ["Mn", "1a", 0, 0, 0], ["Pt", "1b", 0.5, 0.5, 0], ["Pt", "2g", 0, 0.5, 0.6317], ["Ge", "1c", 0.5, 0.5, 0.5], ["Ge", "1d", 0, 0, 0.5], ["Ge", "2g", 0, 0.5, 0.8679]]}}, "notes_on_the_results": {"notes": ["The magnetic order is undecided, since the lowest states are too close to rank with confidence."]}, "run_times": {"relaxation_and_ground_state": ["The learned potential PET-OMat, first guess at the structure, which DFT may not use (10 atoms): 11 s on 4 vCPUs (AMD EPYC).", "Our DFT code, r²SCAN single point, 3 runs (10 atoms, spin-polarised): from 16 s (64 k-points) to 35 s (392 k-points, light settings) on 4 vCPUs (AMD EPYC), summing to 76 s.", "Our DFT code, r²SCAN single point, 9 runs (spin-polarised): from 20 s (20 atoms, 128 k-points, light settings) to 1.8 min (40 atoms, 98 k-points, light settings) on 16 vCPUs (AMD EPYC), summing to 5.4 min.", "Our DFT code, r²SCAN relaxation, 3 runs (spin-polarised, 5 steps): from 22 s (10 atoms, 196 k-points) to 83 s (20 atoms, 288 k-points) on 16 vCPUs (AMD EPYC), summing to 2.7 min.", "Our DFT code, r²SCAN single point with band energies (10 atoms, 576 k-points, bands at 126 k-points, spin-polarised): 42 s on 16 vCPUs (AMD EPYC).", "Our DFT code, r²SCAN single point with density of states (10 atoms, 147 k-points, 1,176-point k-mesh for the density of states, spin-polarised): 22 s on 16 vCPUs (AMD EPYC).", "Our DFT code, r²SCAN+SOC single point with density of states (10 atoms, 147 k-points, 1,176-point k-mesh for the density of states): 57 s on 16 vCPUs (AMD EPYC).", "Together these used 2.8 vCPU-hours."]}}